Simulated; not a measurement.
{"formula": "Ba3In2(PO4)4", "space_group": "P2_1/c", "property": "band gap", "method": {"name": "HSE06, without phonons or spin–orbit coupling, but for the values that name the coupling", "program": "dft"}, "values": {"band_gap_eV": 5.89, "gap_type": "direct", "valence_top_at": "Γ", "conduction_bottom_at": "Γ", "least_direct_gap_eV": 5.89, "band_gap_with_spin_orbit_eV": 5.89}, "structure": {"cell": {"a": 8.781, "b": 9.673, "c": 9.177, "beta": 114.71}, "sites": [["Ba", "2a", 0, 0, 0], ["Ba", "4e", 0.2705, 0.1823, 0.4373], ["In", "4e", 0.2593, 0.6292, 0.2601], ["P", "4e", 0.0432, 0.6308, 0.8623], ["P", "4e", 0.4157, 0.5855, 0.679], ["O", "4e", 0.0356, -0.0085, 0.7193], ["O", "4e", 0.0849, 0.7039, 0.733], ["O", "4e", 0.081, 0.221, 0.6046], ["O", "4e", 0.2019, 0.5918, 0.0118], ["O", "4e", 0.2942, 0.623, 0.5063], ["O", "4e", 0.341, 0.0366, 0.232], ["O", "4e", 0.4068, 0.0554, 0.8098], ["O", "4e", 0.4396, 0.7131, 0.7908]], "relaxed_in": "r²SCAN", "starting_structure": "a calculated one from the Materials Project"}, "ground_state": {"method": "r²SCAN", "program": "dft", "energy_above_hull_meV_per_atom": 0, "band_gap_eV": 4.76, "magnetic_order": "none"}, "notes_on_the_results": {"notes": ["Spin–orbit coupling doesn't change the gap in r²SCAN on this structure, and so is taken not to change HSE06's."], "on_the_method": {"known_error": "In our tests on crystals other than halides to which it gave 4 to 6 eV, HSE06 missed 14 measured band gaps by 0.4 eV on average, nearly always too narrow, and 28 edges of absorption by as much, either way."}}, "run_times": {"this_property": ["HSE06 single point with band energies (50 atoms, 8 k-points, bands at 4 k-points): 51 s on 32 vCPUs (AMD EPYC).", "r²SCAN+SOC single point with band energies (50 atoms, 16 k-points, with a search for the band edges over many further k-points): 65 s on 16 vCPUs (AMD EPYC).", "Together these used 45 vCPU-minutes.", "Of these, the runs added for a study of the band edges with spin–orbit coupling (methods run: r²SCAN+SOC) used 17 vCPU-minutes.", "A calculation may also rest on runs that weren't added for it."]}}